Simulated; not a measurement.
{"formula": "La2Mo2O7", "space_group": "Pnnm", "property": "Bader charges", "method": {"name": "r²SCAN+U (U = 2.7 eV on Mo), with Bader's analysis of the density", "program": "our DFT code", "known_error": "In our tests on over 100 crystals, our DFT code's and VASP's mean charges of an element differed by 0.01 e in the median, and by about 0.3 e at most, in perchlorates, where our DFT code's match a calculation with all the electrons."}, "notes": ["Sites are numbered by element in the order of the structure's list, and are given only where an element's atoms differ by 0.05 e or more.", "A Bader charge is not an oxidation state: in a salt it's usually smaller, and in an alloy it also counts how the atoms share the space.", "Our own script averages the atoms' charges, and gives any maximum of the density on a bond between two like atoms of a non-metal or metalloid to those atoms.", "The remaining notes are on the crystal's structure and ground state.", "A real form can lie above another if it is made at high pressure or temperature. DFT can also misrank two forms, as r²SCAN puts rutile above anatase, and hcp Co above bcc.", "The gap in r²SCAN+U may be too narrow, but a U on Mo or W can also open a gap in a crystal that is really a metal.", "r²SCAN+U can choose the wrong magnetic order, or give one to a crystal that really has none."], "caution": "The crystal's structure or ground state is in some doubt; see the notes after the results.", "values": {"mean_charges_e": {"La": 2.2, "Mo": 2.27, "O": -1.28}, "charges_of_unlike_sites_e": {"O1": -1.29, "O2": -1.32, "O3": -1.25, "O4": -1.25}, "mean_basin_volumes_Å3": {"La": 18.2, "Mo": 10.2, "O": 12.9}}, "structure": {"cell": {"a": 6.041, "b": 12.413, "c": 3.929}, "sites": [["La", "4g", 0.3974, 0.3445, 0], ["Mo", "4g", 0.3111, 0.0534, 0], ["O", "2a", 0, 0, 0], ["O", "4g", 0.1461, 0.201, 0], ["O", "4g", 0.2295, 0.5437, 0], ["O", "4g", 0.3882, 0.8839, 0]], "relaxed_in": "r²SCAN+U (U = 2.7 eV on Mo)", "starting_structure": "a measured one from the Crystallography Open Database"}, "ground_state": {"method": "r²SCAN+U", "program": "our DFT code", "energy_above_hull_meV_per_atom": 67, "magnetic_order": "antiferromagnetic"}, "notes_on_the_results": {"notes": ["The remaining notes are on the crystal's structure and ground state.", "The crystal lies 67 meV per atom above another structure of this formula, one built by analogy with a form of Sm₂Mo₂O₇, in space group I4_1/a.", "A U works against bonds between atoms of Mo or W, and favours moments in their place: in our tests with r²SCAN, it removed the pairs of MoO₂'s measured structure, and took the real La₂Mo₂O₇ from 9 to 67 meV per atom above the hull. This crystal has such bonds, so its energy above the hull is probably too high. Here such atoms have moments and lie near enough to bond, so those moments, the structure and any gap may be false."]}, "run_times": {"this_property": ["Our DFT code, r²SCAN+U single point with Bader charges (44 atoms, 72 k-points, spin-polarised): 84 s on 16 vCPUs (AMD EPYC)."]}}